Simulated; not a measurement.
{"formula": "NaGaGeTe3", "space_group": "Cmcm", "property": "relaxed structure and formation energy", "method": {"name": "r²SCAN+rVV10", "program": "dft"}, "notes": ["A learned potential took the relaxation's first steps, and DFT finished it. No distortion of lower symmetry was looked for, except any that an order of spins or orbitals brings, so the crystal may be unstable against one.", "The values with spin–orbit coupling rest on a further run, with no atom moved. All the others leave it out.", "The hull is built from a list of measured and predicted phases of these elements, in the same method. Most of those were relaxed by a learned potential and then loosely by DFT, which in a few left the potential's cell as it was.", "A label such as Te1 counts that element's sites, in the structure's order.", "The formation energy is relative to bcc Na, α-Ga, diamond Ge and trigonal Te.", "Our list of phases has no other structure of this formula, so none was compared."], "caution": "Some of these results are doubtful; see the notes after them.", "values": {"formation_energy_eV_per_atom": -0.446, "energy_above_hull_meV_per_atom": 60, "cohesive_energy_eV_per_atom": 3.07, "band_gap_eV": 0.0, "states_at_fermi_level_per_eV_per_atom": 0.03, "unenhanced_sommerfeld_coefficient_mJ_per_K2_per_mol_of_atoms": 0.07, "density_g_per_cm3": 5.27, "volume_Å3_per_atom": 28.79, "magnetic_order": "none", "formation_energy_with_spin_orbit_eV_per_atom": -0.439, "band_gap_with_spin_orbit_eV": 0.0, "states_at_fermi_level_with_spin_orbit_per_eV_per_atom": 0.03, "dimensions_of_bonding": 3, "is_polar": false, "nearest_neighbours_Å": {"Ga–Te": 2.58, "Ge–Te": 3.0, "Na–Te": 3.36}, "neighbours": {"Na": "8 Te (4 at 3.36, 2 at 3.40 and 2 at 3.88 Å) and 2 Ga at 3.61 Å [1 more Te at 4.57 Å]", "Ga": "4 Te (2 at 2.58 and 2 at 2.70 Å) [GaTe₄ tetrahedron, angles 104 to 113°]", "Ge": "6 Te (4 at 3.00 and 2 at 3.01 Å) [GeTe₆ octahedron]", "Te1": "2 Ga at 2.70 Å (104° apart), 2 Ge at 3.01 Å and 2 Na at 3.40 Å", "Te2": "1 Ga at 2.58 Å, 2 Ge at 3.00 Å and 3 Na (2 at 3.36 and 1 at 3.88 Å)"}, "shortest_distances_of_other_pairs_Å": {"Ga–Ge": 3.57}, "lowest_mixture_of_other_formulas": [{"formula": "NaGa3Te5", "space_group": "R32", "share_of_atoms": 0.5, "formation_energy_eV_per_atom": -0.561, "structure_is_from": "the Materials Project"}, {"formula": "Na4Ge2Te5", "space_group": "P-1", "share_of_atoms": 0.306, "formation_energy_eV_per_atom": -0.702, "structure_is_from": "the Materials Project"}, {"formula": "GeTe", "space_group": "R-3m", "share_of_atoms": 0.167, "formation_energy_eV_per_atom": -0.069, "structure_is_from": "Alexandria"}, {"formula": "Ge", "share_of_atoms": 0.028}], "energy_above_that_mixture_meV_per_atom": 60}, "structure": {"cell": {"a": 4.256, "b": 14.442, "c": 11.242}, "sites": [["Na", "4c", 0, 0.2413, 0.25], ["Ga", "4c", 0, 0.5398, 0.25], ["Ge", "4a", 0, 0, 0], ["Te", "4c", 0, 0.925, 0.25], ["Te", "8f", 0, 0.3611, 0.5593]], "relaxed_in": "r²SCAN+rVV10", "before_relaxation": {"source": "a calculated one from the Open Quantum Materials Database", "space_group": "Cmcm", "cell": {"a": 4.302, "b": 14.727, "c": 11.344}, "sites": [["Na", "4c", 0, 0.2434, 0.25], ["Ga", "4c", 0, 0.5416, 0.25], ["Ge", "4a", 0, 0, 0], ["Te", "4c", 0, 0.927, 0.25], ["Te", "8f", 0, 0.3615, 0.5575]]}}, "notes_on_the_results": {"notes": ["The states at the Fermi level are averaged over about 0.1 eV. Its bands overlap so little that this average may be what gives it most of them, so they and the Sommerfeld coefficient are only rough.", "Through its 8 Te, Na shares faces with 2 Na, edges with 4 Na, 3 Ga and 6 Ge, and corners with 4 Ga and 4 Ge. Through its 4 Te, Ga shares edges with 3 Na and 4 Ge, and corners with 4 Na and 2 Ga (Ga–Te–Ga 104°). Through its 6 Te, Ge shares edges with 6 Na, 4 Ga and 2 Ge, and corners with 4 Na and 2 Ge (Ge–Te–Ge 138°).", "No moments survive from a start with parallel spins.", "It has no gap, as the valence and conduction bands overlap, by at least 0.18 eV.", "With spin–orbit coupling it has no gap, as the valence and conduction bands overlap by at least 0.17 eV. Without it there is none, as they overlap by at least 0.18 eV. The two overlaps come from different k-points, so a change in them needn't all be the coupling's.", "Its bands, in r²SCAN+rVV10, touch or overlap only slightly, and that functional can close a real gap."], "on_the_method": {"known_error": "On compounds with a large volume per atom in our tests, it missed measured formation enthalpies by 0.06 eV per atom and volumes by 1.7% on average. Its competing phases and elements may have used any of our builds. Put on one zero, their energies agreed within 0.13 meV per atom in nine of ten, but about one magnetic run in fifty ended in another state."}}, "run_times": {"relaxation_and_ground_state": ["The learned potential PET-MAD, first guess at the structure, which DFT may not use (12 atoms): 15 s on 4 vCPUs (Intel Xeon).", "r²SCAN+rVV10 single point, 2 runs (12 atoms): 28 s (96 k-points, light settings) and 31 s (24 k-points, spin-polarised) on 4 vCPUs (Intel Xeon).", "r²SCAN+rVV10 single point, 2 runs (12 atoms): 7 s (288 k-points) and 10 s (96 k-points, spin-polarised, light settings) on 16 vCPUs (Intel Xeon).", "r²SCAN+rVV10 relaxation, 2 runs (12 atoms): 8 s (108 k-points, 4 steps) and 21 s (81 k-points, 7 steps) on 16 vCPUs (Intel Xeon).", "r²SCAN+rVV10 single point with band energies, 4 runs (12 atoms, 144 k-points): from 4 s (bands at 10 k-points) to 57 s (bands at 398 k-points) on 16 vCPUs, summing to 96 s.", "r²SCAN+rVV10 single point with density of states (12 atoms, 81 k-points, 648-point k-mesh for the density of states): 13 s on 16 vCPUs (Intel Xeon).", "r²SCAN+rVV10+SOC single point with density of states (12 atoms, 81 k-points, 648-point k-mesh for the density of states): 57 s on 16 vCPUs (Intel Xeon).", "r²SCAN+rVV10+SOC single point with band energies (12 atoms, 81 k-points, bands at 12 k-points): 24 s on 16 vCPUs (AMD EPYC).", "Together these used 68 vCPU-minutes."]}}